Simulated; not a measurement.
{"material": "ZnO with Sr on 16.7% of the cation sites, stress-free", "series": ["ZnO with 8 X on cation sites, in a cell of 48 formula units, stress-free: the element X changes", "ZnO with n Sr on cation sites, in a cell of 48 formula units, stress-free: the number n changes"], "method": "Plane-wave PAW DFT in our DFT code, with static nuclei, in a neutral periodic cell of 48 formula units, Zn40Sr8O48. Structures were searched with the learned potential PET-MAD, which also proposed the steps, and relaxed on r²SCAN+rVV10's forces at the k-point (¼, ¼, ¼). Values in r²SCAN, PBEsol and LDA are each relaxed again in that functional, on its own lattice, and HSE06's are single points on the r²SCAN+rVV10 structures. Energies, gaps and charges are taken on four k-points that include Γ, after a search for lower electronic states, which also tries spin in the main method, and in the others if the gap is narrow. A gap is between the last filled and the first empty level there, a defect's included. The smooth cutoff is centred at 570 eV, or 510 eV in HSE06. The cell's size and c/a are free, and it keeps its hexagonal shape. The cations are in one fixed quasi-random arrangement. Coordinations are Hoppe's effective ones, with their weighted bond lengths. The dopants' and vacancies' sites aren't searched again in the reversed state, so it can differ in energy. Uniform reversal is a climbing elastic band on which the columns of atoms along c are held in step. The atoms are otherwise free. A barrier is its top over the starting state. That top wasn't tested for a second unstable direction, so a lower way may lie beside it. The polarisation is half the charge that a reversal moves along c, by Berry phases. Those phases, and the images' and the reversed state's energies, are at (¼, ¼, ¼). The steepest slope is the field along c at which the band's own path would run downhill throughout. Nothing is relaxed in a field, so it only estimates the intrinsic coercive field. Real films switch by nuclei and moving walls, at lower fields. The free path holds no atoms, and its barrier depends on the cell's size. It was searched with PET-MAD, on which its way between the saddles rests. The other methods have only the saddle that is highest in the main one.", "known_errors": ["The checks against measurements give mean differences, for r²SCAN+rVV10 unless another method is named. Our marks were set beforehand. A value's is in brackets, and changes between compositions or stresses have to be within 50% of their size, with 80% going the right way.", "The polarisation, against the remanent one of AlScN, AlBN, AlYN, AlGdN, GaScN and ZnMgO films: 7% off on 15 values (mark 10%); the changes are 37% off; 6 of 6 go the right way. This met our marks.", "The steepest slope of a uniform reversal's energy against its polarisation, in stress-free cells, against alloy films' coercive fields: 4.0 times as large on 9 values (mark 50%). This missed our marks. In clamped AlScN it's 6 times. Films switch by nuclei and moving walls.", "That slope's relative changes, against those of coercive fields: the changes are 39% off; 12 of 14 go the right way. This met our marks.", "Barriers have no measured values. Other dopants weren't checked, nor the effects of vacancies.", "VASP's r²SCAN+rVV10 differs by 1% on 6 barriers (of 228 meV per formula unit on average).", "In undoped crystals, on 24 barriers (of 409 meV per formula unit on average), the differences from the RPA are 3% for r²SCAN+rVV10, 4% for r²SCAN, 8% for PBEsol, 4% for LDA and 2% for HSE06.", "The free path is searched twice, the second time harder, and the lower sound one is kept. ", "Our DFT code warns that the Berry phases' mesh is coarse, but 2×2×4 k-points changed 7 polarisations by 0.2% at most.", "Another quasi-random arrangement of the dopants changed 12 uniform barriers by 4% on average, and 19 meV per formula unit at most."], "starting_state": {"r²SCAN+rVV10": {"a_A": 3.343, "c_A": 5.294, "c_over_a": 1.584, "mean_u": 0.3849, "least_and_most_buckling_of_a_column_A": [0.17, 0.74], "volume_per_cation_site_A3": 25.61, "by_element": {"Zn": {"coordination": 4.0, "bond_A": 1.978, "bader_charge_e": 1.27}, "Sr": {"coordination": 4.1, "bond_A": 2.362, "bader_charge_e": 1.55}, "O": {"coordination": 3.6, "bond_A": 1.993, "bader_charge_e": -1.31}}}, "gap_eV": {"r²SCAN+rVV10": 1.57, "HSE06": 2.85}}, "uniform_reversal": {"by the layered hexagonal structure": {"motion": "Each buckled layer flattens, and buckles the other way.", "barrier_meV_per_formula_unit": {"r²SCAN+rVV10": 128.6, "r²SCAN": 136.2, "PBEsol": 131.8, "LDA": 137.1, "HSE06": 147.9}, "polarisation_uC_per_cm2": {"r²SCAN+rVV10": 75.9, "r²SCAN": 75.5, "PBEsol": 76.2, "LDA": 78.3}, "steepest_slope_as_a_field_there_and_back_MV_per_cm": {"r²SCAN+rVV10": [18.7, 17.0], "r²SCAN": [19.4, 18.0], "PBEsol": [18.5, 17.8], "LDA": [19.5, 18.3]}, "reversed_state's_energy_meV_per_formula_unit": {"r²SCAN+rVV10": 6.6, "r²SCAN": 6.0, "PBEsol": 5.2, "LDA": 6.3}, "r²SCAN+rVV10": {"anions'_mean_travel_against_the_cations_A": 1.207, "effective_charge_of_an_anion_over_that_travel_e": -2.01, "images": {"charge_switched_uC_per_cm2": [0.0, 4.0, 9.0, 18.2, 32.0, 51.8, 75.5, 98.4, 118.3, 132.6, 142.3, 147.9, 151.7], "energy_meV_per_formula_unit": [0.0, 4.8, 20.2, 46.2, 81.4, 114.7, 128.8, 116.3, 86.3, 53.2, 26.8, 13.1, 6.6], "largest_force_left_eV_per_A": 0.08}}, "top": {"r²SCAN+rVV10": {"a_A": 3.521, "c_A": 4.639, "c_over_a": 1.318, "mean_u": 0.4986, "least_and_most_buckling_of_a_column_A": [-0.01, 0.02], "volume_per_cation_site_A3": 24.9, "by_element": {"Zn": {"coordination": 4.0, "bond_A": 2.011, "bader_charge_e": 1.28}, "Sr": {"coordination": 4.9, "bond_A": 2.384, "bader_charge_e": 1.54}, "O": {"coordination": 3.7, "bond_A": 2.029, "bader_charge_e": -1.33}}}, "gap_eV": {"r²SCAN+rVV10": 1.65, "HSE06": 2.83}}}}, "lowest_free_path_found": {"search": "PET-MAD relaxed 10 paths, towards 1 reversed state. The one that was kept, by its r²SCAN+rVV10 top, began as the route by the layered hexagonal structure, taken by single columns. It has 19 high summits in PET-MAD, of which r²SCAN+rVV10 refined 1.", "barrier_meV_per_formula_unit": {"r²SCAN+rVV10": 41.3, "r²SCAN": 35.6, "PBEsol": 35.7, "LDA": 42.2, "HSE06": 30.6}, "r²SCAN+rVV10": {"barrier_eV_per_cell": 1.98, "barrier_over_the_lowest_uniform_one": 0.32, "columns_at_the_top": {"under a fifth of the way": 10, "on their way": 1, "over four fifths of the way": 13}}, "top": {"r²SCAN+rVV10": {"a_A": 3.351, "c_A": 5.387, "c_over_a": 1.607, "mean_u": 0.4992, "least_and_most_buckling_of_a_column_A": [-0.76, 0.81], "volume_per_cation_site_A3": 26.2, "by_element": {"Zn": {"coordination": 3.9, "bond_A": 1.97, "bader_charge_e": 1.27}, "Sr": {"coordination": 4.5, "bond_A": 2.404, "bader_charge_e": 1.56}, "O": {"coordination": 3.4, "bond_A": 1.982, "bader_charge_e": -1.32}}}, "gap_eV": {"r²SCAN+rVV10": 1.53, "HSE06": 2.8}}}, "changes": {"from": "ZnO, stress-free", "the barrier to uniform reversal by the layered hexagonal structure, in meV per formula unit": {"r²SCAN+rVV10": 21.0, "r²SCAN": 17.4, "PBEsol": 10.1, "LDA": 12.7, "HSE06": 16.7, "methods_agree_on_the_sign": "yes"}, "the barrier on the lowest free path found, in meV per formula unit": {"r²SCAN+rVV10": -25.6, "r²SCAN": -26.3, "PBEsol": -24.1, "LDA": -25.0, "HSE06": -25.1, "methods_agree_on_the_sign": "yes"}, "the polarisation that reverses by the layered hexagonal structure, in μC/cm²": {"r²SCAN+rVV10": -9.5, "r²SCAN": -9.4, "PBEsol": -9.4, "LDA": -10.0, "methods_agree_on_the_sign": "yes"}}, "r²SCAN+rVV10_structure_at_the_top_by_the_layered_hexagonal_structure": {"cell_A": [[10.562, 0.0, 0.0], [0.0, 12.196, 0.0], [0.0, 0.0, 9.278]], "fractional_positions": {"Zn": "0.9962 0.0185 0.9703; 0.1621 0.2462 0.9694; 0.9980 0.1674 0.2245; 0.1759 0.4066 0.2079; 0.9924 0.0071 0.4739; 0.1570 0.2499 0.4719; 0.9930 0.1728 0.7188; 0.1656 0.4035 0.7298; 0.0190 0.5034 0.9553; 0.0810 0.7976 0.9712; 0.9901 0.6751 0.2224; 0.1622 0.9365 0.2092; 0.0094 0.5094 0.4899; 0.1415 0.7620 0.4719; 0.9808 0.6700 0.7257; 0.1554 0.9339 0.7331; 0.3329 0.0047 0.9703; 0.5089 0.2347 0.9807; 0.3311 0.1781 0.2068; 0.5220 0.3950 0.2125; 0.5134 0.2383 0.4590; 0.3298 0.1681 0.7360; 0.3526 0.4737 0.9710; 0.4895 0.7528 0.9650; 0.4946 0.9269 0.2277; 0.4764 0.7581 0.4811; 0.5017 0.9194 0.7160; 0.8314 0.2562 0.9656; 0.6757 0.1542 0.2306; 0.6749 0.9929 0.4741; 0.8326 0.2510 0.4785; 0.6769 0.1535 0.7119; 0.8503 0.4216 0.7252; 0.6801 0.4998 0.9699; 0.8234 0.7427 0.9674; 0.8499 0.9135 0.2402; 0.6862 0.5014 0.4731; 0.8238 0.7473 0.4784; 0.6591 0.6732 0.7214; 0.8465 0.9121 0.7052", "Sr": "0.3276 0.0167 0.4729; 0.5320 0.3936 0.7224; 0.2856 0.6578 0.2030; 0.3415 0.4806 0.4658; 0.2988 0.6675 0.7418; 0.6842 0.9840 0.9716; 0.8712 0.4190 0.2221; 0.6407 0.6727 0.2229", "O": "0.9960 0.0102 0.2244; 0.1588 0.2458 0.2080; 0.9991 0.1684 0.4781; 0.1394 0.4048 0.4662; 0.9909 0.0117 0.7191; 0.1636 0.2415 0.7316; 0.9922 0.1754 0.9648; 0.1705 0.4103 0.9705; 0.0592 0.5309 0.2196; 0.1202 0.7843 0.1852; 0.9927 0.6679 0.4824; 0.1413 0.9158 0.4714; 0.0167 0.5063 0.7243; 0.1163 0.7788 0.7576; 0.9777 0.6579 0.9644; 0.1606 0.9470 0.9707; 0.3310 0.0119 0.2085; 0.5096 0.2294 0.2201; 0.3324 0.2103 0.4634; 0.5483 0.3987 0.4535; 0.3264 0.0021 0.7327; 0.5038 0.2047 0.7144; 0.3349 0.1725 0.9762; 0.5188 0.3966 0.9766; 0.3496 0.4600 0.2068; 0.4602 0.7765 0.2407; 0.3029 0.6819 0.4740; 0.5144 0.9167 0.4838; 0.3286 0.4716 0.7300; 0.5004 0.7569 0.7045; 0.3744 0.6344 0.9740; 0.4805 0.9088 0.9587; 0.6704 0.9900 0.2333; 0.8332 0.2321 0.2337; 0.6753 0.1582 0.4723; 0.8454 0.4217 0.4884; 0.6793 0.9913 0.7115; 0.8287 0.2544 0.7088; 0.6776 0.1753 0.9678; 0.8569 0.4146 0.9580; 0.6697 0.4870 0.1908; 0.8374 0.7558 0.2392; 0.6572 0.6582 0.4832; 0.8387 0.9141 0.4704; 0.7015 0.5170 0.7499; 0.8234 0.7539 0.7054; 0.6594 0.6806 0.9590; 0.8841 0.8920 0.9735"}}, "run_times": ["one route's r²SCAN+rVV10 relaxations and elastic bands in our DFT code, with starts and steps from PET-MAD (96 atoms): 3,502 s on 8 vCPUs (Intel Xeon).", "a search for paths with PET-MAD, and its r²SCAN+rVV10 saddles in our DFT code, 2 runs (96 atoms): 2,017 to 4,632 s each on 16 vCPUs (AMD EPYC, Intel Xeon).", "r²SCAN+rVV10 single points in our DFT code, with a search for lower electronic states and Bader charges (96 atoms): 1,064 s on 8 vCPUs (Intel Xeon).", "the phases, bands and saddle relaxed again in r²SCAN, in our DFT code, with steps from PET-MAD (96 atoms): 1,170 s on 8 vCPUs (Intel Xeon).", "r²SCAN single points in our DFT code, with a search for lower electronic states (96 atoms): 271 s on 8 vCPUs (Intel Xeon).", "the phases, bands and saddle relaxed again in PBEsol, in our DFT code, with steps from PET-MAD (96 atoms): 992 s on 8 vCPUs (Intel Xeon).", "PBEsol single points in our DFT code, with a search for lower electronic states (96 atoms): 185 s on 8 vCPUs (Intel Xeon).", "the phases, bands and saddle relaxed again in LDA, in our DFT code, with steps from PET-MAD (96 atoms): 1,555 s on 8 vCPUs (Intel Xeon).", "LDA single points in our DFT code, with a search for lower electronic states (96 atoms): 239 s on 8 vCPUs (Intel Xeon).", "HSE06 single points in our DFT code, with a search for lower electronic states (96 atoms): 41 s on one H100.", "r²SCAN+rVV10 single points in our DFT code, with a search for lower electronic states and Berry phases (96 atoms): 384 s on 8 vCPUs (Intel Xeon).", "r²SCAN single points in our DFT code, with a search for lower electronic states and Berry phases (96 atoms): 481 s on 8 vCPUs (Intel Xeon).", "PBEsol single points in our DFT code, with a search for lower electronic states and Berry phases (96 atoms): 417 s on 8 vCPUs (Intel Xeon).", "LDA single points in our DFT code, with a search for lower electronic states and Berry phases (96 atoms): 236 s on 8 vCPUs (Intel Xeon)."]}